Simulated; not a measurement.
{"formula": "Pb2InTaO6", "space_group": "C2/m", "property": "band gap", "method": {"name": "HSE06, without phonons or spin–orbit coupling, but for the values that name the coupling", "program": "dft", "known_error": "In our tests on 25 oxides of early transition metals to which it gave 2 to 4 eV, HSE06 missed the measured gap, mostly an edge of absorption, by 0.4 eV on average, and was usually too wide."}, "notes": ["The change that spin–orbit coupling makes to the gap is from HSE06 made self-consistent with it.", "Coordinates of k are in the reciprocal axes of the conventional cell."], "values": {"band_gap_eV": 3.33, "gap_type": "indirect", "valence_top_at": "zone-boundary point k = (0.5, 0.5, −0.5)", "conduction_bottom_at": "zone-boundary point k = (1, 0, 0)", "least_direct_gap_eV": 3.45, "least_direct_gap_at": "zone-boundary point k = (1, 0, 0)", "band_gap_with_spin_orbit_eV": 3.04, "least_direct_gap_with_spin_orbit_eV": 3.15}, "structure": {"cell": {"a": 9.931, "b": 5.778, "c": 5.846, "beta": 125.37}, "sites": [["Pb", "4i", 0.2479, 0, 0.7306], ["In", "2a", 0, 0, 0], ["Ta", "2d", 0, 0.5, 0.5], ["O", "4i", 0.2618, 0, 0.1909], ["O", "8j", 0.0435, 0.2573, 0.3063]], "relaxed_in": "r²SCAN", "starting_structure": "a calculated one, made by putting other elements into a structure from the Materials Project or the Crystallography Open Database and relaxing it with the learned potential PET-OMat"}, "ground_state": {"method": "r²SCAN", "program": "dft", "energy_above_hull_meV_per_atom": 38, "band_gap_eV": 2.73, "band_gap_with_spin_orbit_eV": 2.43, "magnetic_order": "none"}, "run_times": {"this_property": ["HSE06 single point with band energies (10 atoms, 4×4×4 k-mesh, bands at 1 k-point): 20 s on 16 vCPUs (Intel Xeon 6975P-C).", "HSE06 single point with band energies (10 atoms, 3×3×3 k-mesh, bands at 2 k-points): 10 s on 16 vCPUs (Intel Xeon).", "HSE06+SOC single point with band energies (10 atoms, 3×3×3 k-mesh, bands at 2 k-points): 51 s on 16 vCPUs (Intel Xeon).", "Together these used 22 vCPU-minutes."]}}